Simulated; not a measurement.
{"formula": "MgMnP2O7", "space_group": "P-1", "property": "relaxed structure and formation energy", "method": {"name": "r²SCAN+U (U = 1.7 eV on Mn)", "program": "dft", "known_error": "On oxides and halides with a U in our tests, it missed measured formation enthalpies by 0.03 eV per atom and volumes by 1% on average. Its competing phases and elements may have used any of our builds. Put on one zero, their energies agreed within 0.13 meV per atom in nine of ten, but about one magnetic run in fifty ended in another state."}, "notes": ["The hull is built from a list of measured and predicted phases of these elements, in the same method. Most of those were relaxed by a learned potential and then loosely by DFT, which in a few left the potential's cell as it was.", "The energies of the metals with a U, and of O₂, F₂ and Cl₂, each have a shift that is fitted to measured formation enthalpies.", "A label such as P1 counts that element's sites, in the structure's order.", "The formation energy is relative to hcp Mg, Mn's fitted energy, black P (measured enthalpies usually start from red P or else from white P, which lies higher) and O₂'s fitted energy.", "Its gap is called direct or indirect in the zone of the magnetic cell, which is twice as large as the crystal's primitive cell and folds its bands.", "In our tests on oxides of divalent Mn or Ni, the gap in r²SCAN with a U was mostly too narrow, by up to 1.8 eV.", "r²SCAN+U can choose the wrong magnetic order, or give one to a crystal that really has none."], "values": {"formation_energy_eV_per_atom": -2.666, "energy_above_hull_meV_per_atom": 0, "band_gap_eV": 4.53, "gap_is_direct": false, "least_direct_gap_eV": 4.61, "density_g_per_cm3": 3.47, "volume_Å3_per_atom": 11.01, "magnetic_order": "antiferromagnetic", "kind_of_order_is_decided_in_this_method": true, "net_moment_μB_per_formula_unit": 0.0, "dimensions_of_bonding": 3, "is_polar": false, "nearest_neighbours_Å": {"P–O": 1.51, "Mg–O": 2.04, "Mn–O": 2.11}, "neighbours": {"Mg": "6 O at 2.04 to 2.13 Å [MgO₆ octahedron, angles 79 to 110°]", "Mn": "6 O at 2.11 to 2.57 Å [1 more O at 2.95 Å]", "P1 and P2": "4 O at 1.51 to 1.60 Å", "O1": "1 P at 1.52 Å and 2 Mg at 2.08 and 2.13 Å", "O2, O3 and O5": "1 P at 1.52 to 1.53 Å, 1 Mg at 2.09 to 2.13 Å and 1 Mn at 2.13 to 2.14 Å", "O4": "1 P at 1.52 Å and 2 Mn at 2.11 and 2.37 Å", "O6": "2 P at 1.59 and 1.60 Å (152° apart)", "O7": "1 P at 1.51 Å, 1 Mg at 2.04 Å and 1 Mn at 2.57 Å"}, "shortest_distances_of_other_pairs_Å": {"Mg–Mn": 3.21, "Mg–Mg": 3.25, "Mn–Mn": 3.49}, "lowest_mixture_of_other_formulas": [{"formula": "Mg2P2O7", "space_group": "P2_1/c", "share_of_atoms": 0.5, "formation_energy_eV_per_atom": -2.866, "structure_is_from": "the Materials Project"}, {"formula": "Mn2P2O7", "space_group": "C2/m", "share_of_atoms": 0.5, "formation_energy_eV_per_atom": -2.459}], "energy_above_that_mixture_meV_per_atom": -3}, "structure": {"cell": {"a": 5.323, "b": 6.516, "c": 7.435, "alpha": 80.29, "beta": 84.72, "gamma": 72.49}, "sites": [["Mg", "2i", 0.1727, 0.3465, 0.3547], ["Mn", "2i", 0.2008, 0.8425, 0.8442], ["P", "2i", 0.2791, 0.8101, 0.3884], ["P", "2i", 0.2926, 0.3149, 0.9172], ["O", "2i", 0.1101, 0.6543, 0.4233], ["O", "2i", 0.1184, 0.0468, 0.3359], ["O", "2i", 0.1382, 0.5378, 0.8248], ["O", "2i", 0.1437, 0.147, 0.9279], ["O", "2i", 0.3948, 0.3182, 0.102], ["O", "2i", 0.4411, 0.7571, 0.2011], ["O", "2i", 0.4634, 0.779, 0.54]], "relaxed_in": "r²SCAN+U (U = 1.7 eV on Mn)", "before_relaxation": {"source": "a calculated one from the Materials Project", "space_group": "P-1", "cell": {"a": 5.528, "b": 6.534, "c": 7.451, "alpha": 81.27, "beta": 85.66, "gamma": 72}, "sites": [["Mg", "2i", 0.1694, 0.3461, 0.3511], ["Mn", "2i", 0.2298, 0.8414, 0.813], ["P", "2i", 0.2783, 0.8031, 0.3862], ["P", "2i", 0.3017, 0.3154, 0.9116], ["O", "2i", 0.111, 0.6515, 0.4285], ["O", "2i", 0.1237, 0.0421, 0.3328], ["O", "2i", 0.1397, 0.541, 0.8265], ["O", "2i", 0.1819, 0.1375, 0.903], ["O", "2i", 0.3877, 0.3175, 0.1031], ["O", "2i", 0.4316, 0.7315, 0.2033], ["O", "2i", 0.4601, 0.7779, 0.5398]]}}, "notes_on_the_results": {"notes": ["DFT reaches this structure both by itself and after a learned potential has taken the relaxation's first steps. No distortion of lower symmetry was looked for, except any that an order of spins or orbitals brings, so the crystal may be unstable against one.", "Through its 6 O, Mg shares edges with 1 Mg and 2 Mn, and corners with 6 P. Through its 6 O, Mn shares edges with 2 Mg and 1 Mn, and corners with 6 P. Through its 4 O, P1 shares corners with 4 Mg, 2 Mn and 1 P (P–O–P 152°). Through its 4 O, P2 shares corners with 2 Mg, 4 Mn and 1 P (P–O–P 152°).", "Another structure of this formula, one from the Materials Project in space group C2, is level with the crystal, and has nearly the same volume.", "Occupations of the d shells' natural orbitals, out of 1 for each spin, with U = 1.7 eV on Mn: Mn, majority 1.00 × 3, 0.99 × 2 and minority 0.09, 0.05, 0.03, 0.02 × 2."]}, "run_times": {"relaxation_and_ground_state": ["The learned potential PET-OMat, first guess at the structure, which DFT may not use (22 atoms): 17 s on 4 vCPUs (AMD EPYC).", "r²SCAN+U single point, 24 runs (spin-polarised): from 6 s (22 atoms, 48 k-points, light settings) to 36 s (44 atoms, 84 k-points) on 16 vCPUs (AMD EPYC), summing to 5.0 min.", "r²SCAN+U relaxation, 2 runs (22 atoms, spin-polarised): 11 s (24 k-points, 9 steps) and 19 s (48 k-points, 8 steps) on 16 vCPUs (AMD EPYC).", "r²SCAN+U single point with band energies, 2 runs (44 atoms, 84 k-points, spin-polarised): 58 s (bands at 51 k-points) and 1.9 min (bands at 107 k-points) on 16 vCPUs (AMD EPYC).", "Together these used 2.2 vCPU-hours."]}}